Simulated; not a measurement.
{"formula": "NiInCr4Se8", "space_group": "F-43m", "property": "refractive index and optical absorption", "method": {"name": "r²SCAN by independent particles, moved to HSE06's gap, without excitons, local fields, phonons or spin–orbit coupling", "program": "dft", "known_error": "We have no test on magnets, and in our tests on 54 other crystals with direct gaps over 1.2 eV, it missed the refractive index measured below the gap by 3% on average."}, "notes": ["Spin–orbit coupling, which is left out, may change the gap and this spectrum.", "HSE06 can open a false gap in a magnetic chalcogenide, pnictide or intermetallic compound of V, Cr, Fe, Co or Ni that is really a metal, or make a real gap far too wide: in one of our tests three times the measured one.", "The onsets share the error of HSE06's gap. In our tests on 44 magnetic insulators of 3d metals, HSE06 missed the measured gap, mostly an edge of absorption, by 0.7 eV on average, and was usually too wide.", "The remaining notes are on the crystal's structure and ground state.", "r²SCAN's large moments can open a gap in a chalcogenide or pnictide of Fe, Co or Ni that is really a metal, as FeSe is, though a real gap may also be over twice as wide.", "r²SCAN can choose the wrong magnetic order, or give one to a crystal that really has none."], "caution": "Some of these results are doubtful; see the notes after them.", "values": {"refractive_index_at_long_wavelengths": 3.41, "electronic_permittivity": 11.6, "refractive_index_at_589_nm": 3.25, "abbe_number": null, "onset_of_direct_absorption_at_1_per_μm_eV": 1.04, "onset_above_band_gap_eV": 0.02, "onset_of_direct_absorption_at_10_per_μm_eV": 1.38, "direct_absorption_at_589_nm_per_μm": 21, "efficiency_of_an_ideal_solar_cell_0.5_μm_thick_by_direct_absorption_percent": 29.7}, "structure": {"cell": {"a": 10.596}, "sites": [["Ni", "4a", 0, 0, 0], ["In", "4c", 0.25, 0.25, 0.25], ["Cr", "16e", 0.6304, 0.6304, 0.6304], ["Se", "16e", 0.3895, 0.3895, 0.3895], ["Se", "16e", 0.8693, 0.8693, 0.8693]], "relaxed_in": "r²SCAN", "starting_structure": "a calculated one, made by putting other elements into a structure from the Materials Project or the Crystallography Open Database and relaxing it with the learned potential PET-OMat"}, "ground_state": {"method": "r²SCAN", "program": "dft", "energy_above_hull_meV_per_atom": 0, "magnetic_order": "antiferromagnetic"}, "notes_on_the_results": {"notes": ["Every transition is moved up by 0.51 eV, which makes the least direct gap 1.02 eV, as in HSE06. That is also its band gap.", "The transition across r²SCAN's least direct gap is weak: its Kane energy 2|p|²/m is 0.24 eV, as a mean over polarisations. That is summed over the 2 transitions within about 0.03 eV of the lowest. The first transition at that point whose mean Kane energy is 1 eV or more lies 1.72 eV higher.", "Some polarisation reaches 1 per μm at 1.03 eV, and at 1.31 eV all of them do, a spread of 0.28 eV. In between, the strongest absorption falls back to 1.8 per μm, at 1.16 eV.", "Up to 8 eV, the mean ε₂, smoothed by 0.1 eV, has peaks of 11 at 1.6 eV, 11 at 3.3 eV and 11 at 4.0 eV.", "Light of 589 nm lies above the direct gap, so the index there is the real part of a complex one, which we haven't tested and which can change fast with the wavelength. The mean index rises by 0.1761 from 656 to 486 nm, for an Abbe number of 12.7, which doesn't count, since the crystal absorbs at or near those wavelengths.", "Sunlight (AM1.5G) offers 47.1 mA/cm² above the band gap of 1.02 eV, of which a film 500 nm thick on a mirror, with no reflection at its front, absorbs 44.4. With only the radiative loss of a perfect absorber with that gap, a film's efficiency would be 29.7%. That is as uncertain as the absorption near the edge.", "The shift exceeds the gap that it corrects, so the strength of the absorption near the edge is uncertain. Where that absorption is strong, the index is uncertain too, even at long wavelengths. In a magnet one shift for all transitions is crude, and those within an ion's own shell, which colour many such crystals, are missing. Its magnetic order, with its orbitals, has less symmetry than the given structure, and so adds to any difference between polarisations. Domains, or warmth, would average that part out.", "The order of its spins splits polarisations that the given structure makes alike, so the spread of the onsets is unsure, and the birefringence may owe something to that order.", "The remaining notes are on the crystal's structure and ground state.", "In its magnetic order, a distortion strains the crystal by up to 1.8% and shifts atoms by up to 0.07 Å, which is averaged out in the structure that is given."]}, "run_times": {"this_property": ["HSE06 single point with band energies (28 atoms, 18 k-points, bands at 5 k-points, spin-polarised): 2.3 min on 32 vCPUs (Intel Xeon).", "r²SCAN single point with independent-particle optics, 2 runs (28 atoms, 64 k-points, spin-polarised): 90 s (1 k-point for the optics, 90 empty bands) and 54 min (163 empty bands, k·p interpolation between the k-points) on 16 vCPUs (AMD EPYC).", "Together these used 16 vCPU-hours."]}}